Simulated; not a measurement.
{"formula": "Ti2Ru", "space_group": "I4/mmm", "property": "relaxed structure and formation energy", "method": {"name": "r²SCAN", "program": "dft", "known_error": "On alloys and other crystals with few anions or none in our tests, it missed measured formation enthalpies by 0.05 eV per atom and volumes by 1.5% on average. Its competing phases and elements may have used any of our builds. Put on one zero, their energies agreed within 0.13 meV per atom in nine of ten, but about one magnetic run in fifty ended in another state."}, "notes": ["A learned potential took the relaxation's first steps, and DFT finished it. No distortion of lower symmetry was looked for, except any that an order of spins or orbitals brings, so the crystal may be unstable against one.", "The hull is built from a list of measured and predicted phases of these elements, in the same method. Most of those were relaxed by a learned potential and then loosely by DFT, which in a few left the potential's cell as it was.", "In our tests the cohesive energies of 22 transition metals missed by 0.4 eV per atom on average, and a compound carries its elements' errors in proportion.", "The states at the Fermi level are averaged over about 0.1 eV.", "The formation energy is relative to ω-Ti (lower in r²SCAN than its usual form) and hcp Ru."], "structure": {"cell": {"a": 3.076, "c": 9.623}, "sites": [["Ti", "4e", 0, 0, 0.344], ["Ru", "2a", 0, 0, 0]], "relaxed_in": "r²SCAN", "before_relaxation": {"source": "a calculated one, made by putting other elements into a structure from the Materials Project or the Crystallography Open Database and relaxing it with the learned potential PET-OMat", "space_group": "I4/mmm", "cell": {"a": 3.09, "c": 9.626}, "sites": [["Ti", "4e", 0, 0, 0.3429], ["Ru", "2a", 0, 0, 0]]}}, "values": {"formation_energy_eV_per_atom": -0.555, "energy_above_hull_meV_per_atom": 19, "cohesive_energy_eV_per_atom": 5.78, "band_gap_eV": 0.0, "states_at_fermi_level_per_eV_per_atom": 0.94, "unenhanced_sommerfeld_coefficient_mJ_per_K2_per_mol_of_atoms": 2.22, "density_g_per_cm3": 7.18, "volume_Å3_per_atom": 15.17, "magnetic_order": "none", "dimensions_of_bonding": 3, "is_polar": false, "nearest_neighbours_Å": {"Ti–Ru": 2.64}, "neighbours": {"Ti": "5 Ru (4 at 2.64 and 1 at 3.31 Å) and 9 Ti (4 at 2.83, 1 at 3.00 and 4 at 3.08 Å)", "Ru": "10 Ti (8 at 2.64 and 2 at 3.31 Å) and 4 Ru at 3.08 Å"}, "lowest_mixture_of_other_formulas": [{"formula": "Ti3Ru2", "space_group": "I4/mmm", "share_of_atoms": 0.667, "formation_energy_eV_per_atom": -0.688, "structure_is_from": "our own calculations"}, {"formula": "Ti4Ru", "space_group": "R-3m", "share_of_atoms": 0.333, "formation_energy_eV_per_atom": -0.348, "structure_is_by_analogy": true}], "energy_above_that_mixture_meV_per_atom": 19}, "notes_on_the_results": {"notes": ["Another structure of this formula, one from OQMD in space group Cmcm, lies 18 meV per atom below the crystal. That structure has a formation energy of −0.573 eV per atom and 15.2 Å³ per atom, and is listed with 6 atoms in its primitive cell. On its own mesh of k-points, that structure's gap is zero in r²SCAN.", "The relaxed crystal is itself among the listed phases, one from Alexandria.", "No lower state came from starting with parallel or opposed spins."]}, "run_times": {"relaxation_and_ground_state": ["The learned potential PET-MAD, first guess at the structure, which DFT may not use (3 atoms): 13 s on 4 vCPUs (AMD EPYC).", "r²SCAN single point, 16 runs: from 5 s (3 atoms, 784 k-points, light settings) to 16 s (6 atoms, 400 k-points, spin-polarised, light settings) on 4 vCPUs (AMD EPYC), summing to 2.5 min.", "r²SCAN relaxation (3 atoms, 800 k-points, 5 steps): 8 s on 4 vCPUs (AMD EPYC).", "r²SCAN relaxation (3 atoms, 4,608 k-points, 5 steps): 9 s on 16 vCPUs (AMD EPYC).", "r²SCAN single point with band energies (3 atoms, 972 k-points, bands at 387 k-points): 10 s on 4 vCPUs (AMD EPYC).", "Together these used 14 vCPU-minutes."]}}